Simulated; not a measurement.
{"formula": "Sr3PbF8", "space_group": "I4/mmm", "property": "refractive index and optical absorption", "method": {"name": "r²SCAN with spin–orbit coupling, by independent particles, with the shift that would give HSE06's gap without the coupling, and without excitons, local fields or phonons", "program": "dft", "known_error": "In our tests it missed 15 measured gaps of compounds of Tl, Pb or Bi by 0.4 eV on average, mostly too low, and eight refractive indices were 4% too high."}, "notes": ["Each transition is smeared by 0.1 eV, which limits how well an onset is placed.", "In our tests on five halides of Tl or Pb, HSE06's gap with the coupling was 0.4 to 1.0 eV narrower than the measured one.", "The remaining notes are on the crystal's structure and ground state.", "Without spin–orbit coupling, the gap in r²SCAN of a halide of Tl or Pb is typically about 10% too narrow.", "With spin–orbit coupling a gap in r²SCAN is usually too narrow, so it needn't be nearer the real one than the gap without."], "structure": {"cell": {"a": 5.824, "c": 11.646}, "sites": [["Sr", "2a", 0, 0, 0], ["Sr", "4d", 0, 0.5, 0.25], ["Pb", "2b", 0, 0, 0.5], ["F", "16m", 0.247, 0.247, 0.1264]], "relaxed_in": "r²SCAN", "starting_structure": "a calculated one, made by putting other elements into a structure from the Materials Project or the Crystallography Open Database and relaxing it with the learned potential PET-OMat"}, "values": {"refractive_index_at_long_wavelengths": 1.57, "electronic_permittivity": 2.46, "refractive_index_at_589_nm": 1.58, "birefringence_at_long_wavelengths": 0.0, "birefringence_at_589_nm": 0.0, "abbe_number": 53, "onset_of_direct_absorption_at_1_per_μm_eV": 6.37, "onset_above_band_gap_eV": 0.18, "onset_of_direct_absorption_at_10_per_μm_eV": 6.37, "direct_absorption_at_589_nm_per_μm": 0, "efficiency_of_an_ideal_solar_cell_0.5_μm_thick_by_direct_absorption_percent": 0.0}, "ground_state": {"method": "r²SCAN", "program": "dft", "energy_above_hull_meV_per_atom": 0, "magnetic_order": "none"}, "notes_on_the_results": {"notes": ["Every transition is moved up by 0.97 eV, which without the coupling would make the least direct gap 7.11 eV, as in HSE06. The coupling narrows r²SCAN's least direct gap by 0.73 eV, to 5.40 eV, which the shift makes 6.37 eV. It narrows r²SCAN's band gap by 0.59 eV, and the same change turns the 6.78 eV in HSE06 into 6.19 eV.", "Up to 13 eV, the mean ε₂, smoothed by 0.1 eV, has peaks of 2.5 at 6.5 eV, 2.7 at 8.1 eV, 1.8 at 9.5 eV and 2.1 at 12.5 eV.", "Without the coupling, by the same functional and shift, absorption would reach 1 per μm at 7.11 eV, which is 0.33 eV above its band gap of 6.78 eV; the index at 589 nm would be 1.57; the Abbe number would be 59.3; a film's efficiency would be 0.0%."]}, "run_times": {"this_property": ["r²SCAN single point, 2 runs (12 atoms): 10 s (75 k-points) and 14 s (200 k-points) on 4 vCPUs (Intel Xeon).", "HSE06 single point with band energies (12 atoms, 32 k-points, bands at 4 k-points): 14 s on 16 vCPUs (AMD EPYC).", "r²SCAN+SOC single point with band energies (12 atoms, 75 k-points, with a search for the band edges over many further k-points): 10 s on 16 vCPUs (AMD EPYC).", "r²SCAN+SOC single point with independent-particle optics (12 atoms, 75 k-points, 9,375-point k-mesh for the optics, 218 bands): 10 min on 16 vCPUs (AMD EPYC).", "r²SCAN single point with independent-particle optics (12 atoms, 75 k-points, 9,375-point k-mesh for the optics, 109 bands): 53 s on 16 vCPUs (AMD EPYC).", "r²SCAN single point with independent-particle optics (12 atoms, 75 k-points, 109 bands, k·p interpolation between the k-points): 24 s on 4 vCPUs (AMD EPYC).", "Together these used 3.1 vCPU-hours."]}}